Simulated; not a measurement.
{"formula": "La3Ir0.25Ta0.75O7", "space_group": "Cmcm", "property": "random alloy", "of": {"alloy": "La3Ir1-xTaxO7", "x": 0.75}, "method": {"name": "r²SCAN on a special quasirandom cell of 88 atoms, at 0 K and without the entropy of mixing; the gap is HSE06's without spin–orbit coupling, from that cell's highest filled level to its lowest empty one", "program": "The DFT code, and icet 4.0 for the arrangement", "known_error": "In our one test on a magnet of a 4d or 5d metal HSE06's gap was about 2 eV wider than the measured one, and in 44 magnetic insulators of 3d metals it missed by 0.7 eV on average."}, "notes": ["The gap is that of one small arrangement, whose outermost levels may lie on a few atoms, so it can differ in a larger cell.", "In our tests two codes' mixing energies differed by up to 1.3 meV per atom, which here would be 0.08 eV in the interaction parameter.", "Without a U, r²SCAN's gap in a compound with moments on an open d shell can be several times too narrow, or missing.", "HSE06 can hold up the moments of an open d shell, and open a false gap in a compound that is really a metal, or make a real gap far too wide.", "r²SCAN can choose the wrong magnetic order for an end member, or give one to a crystal that really has none.", "Spin–orbit coupling is left out, though it is strong on Ir, and can change or remove the moments, and with them the order and any gap.", "The cell holds only 2 Ir atoms, so it is a rough stand-in for a random alloy.", "The distances are means over each shared site's 6 nearest atoms.", "The formation energy is relative to double hcp La, fcc Ir, bcc Ta and O₂ molecules."], "values": {"band_gap_eV": 1.86, "mixing_energy_meV_per_atom": 0.6, "interaction_parameter_eV_per_shared_site": 0.035, "formation_energy_eV_per_atom": -3.449, "net_spin_moment_μB_per_atom": 0.0, "mean_sizes_of_spin_moments_in_atomic_spheres_μB": {"Ir": 0.8}, "density_g_per_cm3": 7.21, "volume_Å3_per_atom": 14.92, "volume_above_vegards_law_percent": 0.3, "mean_nearest_neighbour_distances_Å": {"Ir–O": 1.98, "Ta–O": 2.0}}, "structure": {"cell": {"a": 11.184, "b": 7.586, "c": 7.74}, "sites": [["La", "4a", 0, 0, 0], ["La", "8g", 0.2254, 0.3017, 0.25], [{"Ir": 0.25, "Ta": 0.75}, "4b", 0, 0.5, 0], ["O", "4c", 0, 0.4315, 0.25], ["O", "8g", 0.1307, 0.026, 0.25], ["O", "16h", 0.1245, 0.3175, 0.5353]], "relaxed_in": "r²SCAN", "starting_structure": "one between the relaxed La3IrO7 and La3TaO7, both begun in the structure of La3IrO7, which is a calculated one from the Materials Project"}, "ground_state": {"method": "r²SCAN", "program": "dft", "energy_above_hull_meV_per_atom": 1}, "notes_on_the_results": {"notes": ["By a learned potential, La3IrO7 would distort in this structure and gain 2 meV per atom. Its energy and volume leave that out, while the alloy's cell was free to distort, so the mixing energy may be too low, and the departure from Vegard's law may be the distortion's.", "By a learned potential, La3TaO7 would distort in this structure and gain 2 meV per atom. Its energy and volume leave that out, while the alloy's cell was free to distort, so the mixing energy may be too low, and the departure from Vegard's law may be the distortion's.", "The cell's spins were started in the antiferromagnetic order that was found for La3IrO7. No other start was tried, so a lower state may exist, and a real alloy's spins may be disordered. The mixing energy is taken from each end member's own lowest state, which for La3TaO7 has no moments.", "The structure is the supercell's average, in La3IrO7's symmetry, and the atoms lie up to 0.33 Å from its sites. A learned potential took the relaxation's first steps, and DFT finished it."]}, "run_times": {"this_property": ["r²SCAN single point, 2 runs (22 atoms): 17 s (96 k-points, light settings) and 27 s (36 k-points, spin-polarised) on 4 vCPUs (AMD EPYC).", "r²SCAN single point, 16 runs (spin-polarised): from 9 s (22 atoms, 96 k-points, light settings) to 61 s (44 atoms, 160 k-points) on 16 vCPUs (AMD EPYC), summing to 6.2 min.", "r²SCAN relaxation, 2 runs (spin-polarised): 24 s (44 atoms, 36 k-points, 4 steps) and 33 s (22 atoms, 128 k-points, 8 steps) on 16 vCPUs (AMD EPYC).", "r²SCAN single point with band energies, 3 runs (44 atoms, 160 k-points, spin-polarised): from 72 s (bands at 17 k-points) to 2.2 min (bands at 65 k-points) on 16 vCPUs, summing to 5.0 min.", "r²SCAN single point with band energies (44 atoms, 24 k-points, bands at 12 k-points, spin-polarised): 88 s on 4 vCPUs (Intel Xeon Platinum 8488C).", "r²SCAN+SOC single point with band energies (44 atoms, 24 k-points, bands at 12 k-points): 11 min on 16 vCPUs (AMD EPYC).", "The learned potential PET-MAD, first guess at the structure, which DFT may not use (22 atoms): 14 s on 4 vCPUs (Intel Xeon).", "r²SCAN single point, 3 runs (22 atoms): from 24 s (36 k-points, spin-polarised) to 25 s (128 k-points) on 4 vCPUs (Intel Xeon), summing to 74 s.", "r²SCAN single point (88 atoms, 45 k-points, spin-polarised): 8.6 min on 16 vCPUs (Intel Xeon).", "r²SCAN relaxation, 2 runs: 12 s (22 atoms, 36 k-points, 5 steps) and 7.8 min (88 atoms, 18 k-points, spin-polarised, 7 steps) on 16 vCPUs (Intel Xeon).", "r²SCAN relaxation (22 atoms, 16 k-points, 5 steps): 16 s on 4 vCPUs (Intel Xeon).", "r²SCAN single point with band energies, 4 runs: from 13 s (22 atoms, 36 k-points, bands at 32 k-points) to 21 min (88 atoms, 45 k-points, bands at 86 k-points, spin-polarised) on 16 vCPUs (Intel Xeon), summing to 38 min.", "The learned potential PET-OMat, relaxations of the shaken end members, with the choice of their supercell (88 atoms): 1.9 min on 4 vCPUs (AMD EPYC).", "icet and the learned potential PET-OMat, search for a special quasirandom structure, and its relaxation to start DFT from (88 atoms): 88 s on 4 vCPUs (AMD EPYC).", "r²SCAN relaxation, unconverged (88 atoms, 18 k-points, spin-polarised, 6 steps): 10 min on 16 vCPUs (Intel Xeon).", "HSE06 single point with band energies (88 atoms, 6 k-points, bands at 3 k-points, spin-polarised): 3.2 min on 32 vCPUs (AMD EPYC).", "Together these used 25 vCPU-hours.", "Of these, the runs added for a random alloy's supercell (methods run: r²SCAN, a learned potential, HSE06) used 23 vCPU-hours.", "A calculation may also rest on runs that weren't added for it.", "Its runs, timed or not, include those on its pure end members."]}}